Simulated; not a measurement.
{"formula": "GaF3", "space_group": "Cmcm", "property": "relaxed structure and formation energy", "method": {"name": "r²SCAN", "program": "dft", "known_error": "On oxides and halides in our tests, it missed measured formation enthalpies by 0.07 eV per atom and volumes by 1% on average. Its competing phases and elements may have used any of our builds. Put on one zero, their energies agreed within 0.13 meV per atom in nine of ten, but about one magnetic run in fifty ended in another state."}, "notes": ["A learned potential took the relaxation's first steps, and DFT finished it. No distortion of lower symmetry was looked for, except any that an order of spins or orbitals brings, so the crystal may be unstable against one.", "The hull is built from a list of measured and predicted phases of these elements, in the same method. Most of those were relaxed by a learned potential and then loosely by DFT, which in a few left the potential's cell as it was.", "A label such as Ga1 counts that element's sites, in the structure's order.", "The formation energy is relative to α-Ga and F₂ molecules.", "The gap of a halide in r²SCAN is typically 25 to 35% too narrow, by our tests."], "values": {"formation_energy_eV_per_atom": -2.893, "energy_above_hull_meV_per_atom": 10, "cohesive_energy_eV_per_atom": 4.26, "band_gap_eV": 6.21, "gap_is_direct": true, "least_direct_gap_eV": 6.21, "density_g_per_cm3": 3.9, "volume_Å3_per_atom": 13.47, "magnetic_order": "none", "dimensions_of_bonding": 3, "is_polar": false, "nearest_neighbours_Å": {"Ga–F": 1.89}, "neighbours": {"Ga1": "6 F at 1.89 Å [GaF₆ octahedron]", "Ga2": "6 F at 1.89 Å [GaF₆ octahedron]", "F1": "2 Ga at 1.89 Å (149° apart)", "F2": "2 Ga at 1.89 Å (145° apart)", "F3": "2 Ga at 1.89 Å (149° apart)", "F4": "2 Ga at 1.89 Å (142° apart)"}, "shortest_distances_of_other_pairs_Å": {"Ga–Ga": 3.57}, "lowest_mixture_of_other_formulas": [{"formula": "GaF2", "space_group": "C2/c", "share_of_atoms": 0.75, "formation_energy_eV_per_atom": -2.484, "structure_is_from": "Alexandria"}, {"formula": "F2", "space_group": "C2/c", "share_of_atoms": 0.25, "formation_energy_eV_per_atom": -0.048, "structure_is_from": "the Materials Project"}], "energy_above_that_mixture_meV_per_atom": -1018}, "measured": ["Measured on GaF3 (R-3c): band gap 9.8 eV.", "Measured on GaF3 (R-3c): cohesive energy 4.35 eV per atom (heats of formation).", "Measured on GaF3 (trigonal, R-3c): density 4.47 g/cm³ (heated in F2 at 630 C).", "Measured on GaF3 (R-3c): density 4.5 g/cm³.", "Measured on GaF3 (rhombohedral, R-3c): density 4.47 g/cm³.", "Measured on GaF3 (hexagonal, R-3c): formation enthalpy -1163 kJ/mol.", "Measured on GaF3 (R-3c): formation enthalpy -278 kcal/mol (single crystal, 298 K).", "Measured on GaF3 (R-3c): formation enthalpy -3.0134 eV/atom (298 K).", "Measured on GaF3 (R-3c): volume 11.77 Å³/atom (293 K, diffraction)."], "structure": {"cell": {"a": 7.204, "b": 12.325, "c": 7.284}, "sites": [["Ga", "4a", 0, 0, 0], ["Ga", "8d", 0.25, 0.25, 0], ["F", "4c", 0, 0.0413, 0.25], ["F", "8f", 0, 0.2841, 0.0512], ["F", "8g", 0.2098, 0.7163, 0.25], ["F", "16h", 0.1862, 0.104, 0.5468]], "relaxed_in": "r²SCAN", "before_relaxation": {"source": "a calculated one from the Materials Cloud three-dimensional crystals database, as copied in the data set Massive Atomic Diversity", "space_group": "Cmcm", "cell": {"a": 7.226, "b": 12.363, "c": 7.31}, "sites": [["Ga", "4a", 0, 0, 0], ["Ga", "8d", 0.25, 0.25, 0], ["F", "4c", 0, 0.042, 0.25], ["F", "8f", 0, 0.2848, 0.052], ["F", "8g", 0.2091, 0.7155, 0.25], ["F", "16h", 0.1872, 0.1037, 0.5477]]}}, "notes_on_the_results": {"notes": ["Through its 6 F, each Ga shares corners with 6 Ga (Ga–F–Ga 142 to 149°).", "The crystal lies 10 meV per atom above another structure of this formula, a measured one (COD 8100893) in space group R-3c. That structure has a formation energy of −2.903 eV per atom and 11.5 Å³ per atom, and is listed with 8 atoms in its primitive cell. On its own mesh of k-points, that structure's gap is 6.2 eV in r²SCAN.", "The relaxed crystal is itself among the listed phases, one built by analogy with a form of AlF₃.", "No moments survive from a start with parallel spins.", "The band gap is direct, at Γ."]}, "run_times": {"relaxation_and_ground_state": ["The learned potential PET-MAD, first guess at the structure, which DFT may not use (24 atoms): 15 s on 4 vCPUs (AMD EPYC).", "r²SCAN single point (24 atoms, 36 k-points, spin-polarised): 20 s on 4 vCPUs (AMD EPYC).", "r²SCAN single point (24 atoms, 135 k-points): 9 s on 16 vCPUs (AMD EPYC).", "r²SCAN relaxation (24 atoms, 36 k-points, 5 steps): 8 s on 16 vCPUs (AMD EPYC).", "r²SCAN single point with band energies (24 atoms, 36 k-points, bands at 55 k-points): 12 s on 16 vCPUs (AMD EPYC).", "r²SCAN single point with band energies (24 atoms, 36 k-points, bands at 4 k-points): 11 s on 4 vCPUs (AMD EPYC).", "Together these used 11 vCPU-minutes."]}}